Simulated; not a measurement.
{"formula": "RbLaNb2O7", "space_group": "P4/mmm", "property": "refractive index and optical absorption", "method": {"name": "r²SCAN by independent particles, moved to HSE06's gap, without excitons, local fields, phonons or spin–orbit coupling", "program": "dft", "known_error": "In our tests on 54 crystals with direct gaps over 1.2 eV, it missed the refractive index measured below the gap by 3% on average, while Abbe numbers were about a quarter too high, and absorption near the edge was often only half the measured."}, "notes": ["r²SCAN misplaces the f levels of La, so the transitions from or to them are unreliable.", "The onsets share the error of HSE06's gap. In our tests on 25 oxides of early transition metals to which it gave 2 to 4 eV, HSE06 missed the measured gap, mostly an edge of absorption, by 0.4 eV on average, and was usually too wide.", "The remaining notes are on the crystal's structure and ground state.", "The gap in r²SCAN is typically 20 to 30% too narrow, by our tests."], "caution": "The crystal's structure or ground state is in some doubt; see the notes after the results.", "values": {"refractive_index_at_long_wavelengths": 2.02, "electronic_permittivity": 4.07, "refractive_index_at_589_nm": 2.07, "refractive_index_at_589_nm_by_polarisation": {"across c": 2.05, "along c": 2.09}, "birefringence_at_long_wavelengths": 0.038, "birefringence_at_589_nm": 0.032, "abbe_number": 30, "onset_of_direct_absorption_at_1_per_μm_eV": 4.33, "onset_above_band_gap_eV": 1.26, "onset_of_direct_absorption_at_10_per_μm_eV": 5.12, "direct_absorption_at_589_nm_per_μm": 0, "efficiency_of_an_ideal_solar_cell_0.5_μm_thick_by_direct_absorption_percent": 0.2}, "structure": {"cell": {"a": 3.881, "c": 11.188}, "sites": [["Rb", "1a", 0, 0, 0], ["La", "1b", 0, 0, 0.5], ["Nb", "2h", 0.5, 0.5, 0.2949], ["O", "1d", 0.5, 0.5, 0.5], ["O", "2h", 0.5, 0.5, 0.1364], ["O", "4i", 0, 0.5, 0.3336]], "relaxed_in": "r²SCAN", "starting_structure": "a calculated one from the Alexandria database"}, "ground_state": {"method": "r²SCAN", "program": "dft", "energy_above_hull_meV_per_atom": 20, "magnetic_order": "none"}, "notes_on_the_results": {"notes": ["Every transition is moved up by 1.01 eV, which makes the least direct gap 3.34 eV, as in HSE06. The band gap in HSE06 is 3.08 eV, and without phonons nothing is absorbed between the two.", "The transition across r²SCAN's least direct gap, at Γ, is weak: its Kane energy 2|p|²/m is 0.04 eV, as a mean over polarisations (0.05 across c and 0.00 along c). That is summed over the 3 transitions within about 0.03 eV of the lowest. The first transition at that point whose mean Kane energy is 1 eV or more lies 1.01 eV higher.", "Direct absorption that is under 1 per μm, but can still matter in a thick piece, begins at the least direct gap of 3.34 eV.", "Some polarisation reaches 1 per μm at 4.33 eV, and at 5.43 eV all of them do, a spread of 1.11 eV. By axis, it is first reached at 4.33 eV across c and 5.43 eV along c.", "Up to 10 eV, the mean ε₂, smoothed by 0.1 eV, has a peak of 6.6 at 7.5 eV.", "Sunlight (AM1.5G) offers 1.5 mA/cm² above the band gap of 3.08 eV, of which a film 500 nm thick on a mirror, with no reflection at its front, absorbs 0.1 by direct transitions. With only the radiative loss of a perfect absorber with that gap, a film's efficiency would be 0.2%.", "The remaining notes are on the crystal's structure and ground state.", "Another structure of this formula, one from the Materials Project in space group Imma, lies 9 meV per atom below the crystal."]}, "run_times": {"this_property": ["HSE06 single point with band energies (11 atoms, 50 k-points, bands at 5 k-points): 6 s on 16 vCPUs (AMD EPYC).", "r²SCAN single point with independent-particle optics (11 atoms, 100 k-points, 50-point k-mesh for the optics, 102 bands, k·p interpolation between the k-points): 22 s on 4 vCPUs (AMD EPYC).", "r²SCAN single point with independent-particle optics (11 atoms, 100 k-points, 1 k-point for the optics, 39 empty bands): 5 s on 4 vCPUs (AMD EPYC).", "Together these used 3.4 vCPU-minutes."]}}